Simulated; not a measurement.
{"material": "amorphous Mg₀.₈Ba₀.₂O₁ on monolayer WS₂", "family": "amorphous insulators on monolayer channels", "design": {"channel": "WS2", "host": "Mg", "guest": "Ba", "share": 0.2, "nitrogen": 0}, "what": "one periodic stack of amorphous Mg₀.₈Ba₀.₂O₁ and monolayer WS₂, with two interfaces", "formula": "Ba13Mg52W12H8O69S24", "method": "A stack is periodic, with one perfect trigonal prismatic sheet of 12 formula units between the two faces of a film of the insulator. The film was melted and quenched alone by the learned potential PET-MAD, with every mass set to 25 u, and four hydrogens on each face, which extra anions balance (two H₂O in an oxide). Restraints kept it within 21 Å, the anions apart, and each hydrogen on an anion near its face. That potential, with D3's dispersion, laid the sheet on the film and set the stack's height. Then r²SCAN+rVV10 relaxed its atoms for up to about eight steps at Γ, and r²SCAN at one other k-point lined up the sheet and the film's middle by the potentials at their atoms. The insulator's edges are medians over 6 cells of the glass alone, which PET-MAD quenched and r²SCAN relaxed. They are from PBE0 with 1/ε∞ of exact exchange, in one snapshot of PET-MAD's zero-point and 300 K vibrations. The sheet is cut from the 2H crystal, as r²SCAN+rVV10 relaxes that. Its edges are the free sheet's in HSE06, each moved as spin–orbit coupling moves r²SCAN's. The code is our DFT code, but for the crystal, the spin–orbit shifts and the glass's ε∞, which are VASP's.", "check_against_measurements": {"summary": "This method failed its check, against 20 barriers for holes by photoemission on MoS₂ and WS₂ of one or more layers. A change of insulator was 1.31 eV off (root mean square), where 0.5 was allowed and predicting no change gives 1.28. The values were 1.0 eV off, and the worst, one each of TiO₂ and ZnO, 2.5 eV. Three changes of channel on silica were 0.95 eV off, against 0.57. Six conduction edges by internal photoemission were from 0.4 eV too low to 1.4 eV too high. These figures are from before hydrogen was tethered to the anions in the melt. The channel's gap, which the barrier for electrons subtracts, is unchecked, as are the density, the permittivity and the bonds.", "properties": {}}, "caveats": ["The barriers rest on the dipoles of the film's faces, which the potential and the assumed amount of hydrogen set, and the standard errors leave that out. The potential feels no long-range field, and nothing keeps a film unpolarised. So a stack's barriers are for the film's middle, between faces whose own can differ by 2 eV. An insulator that is grown on a sheet may meet it quite differently, and its screening of the sheet's gap isn't included.", "A stack has a gap if r²SCAN gives it over 0.3 eV at its one k-point. The others are averaged in, and the mean is unsound if they are the majority.", "By our own rule, a cell is partly crystallised if its cations' strongest Bragg peak is over half a perfect crystal's. Glassy ones have 0.15 to 0.4 of it, and some lie between.", "The hybrid's gaps of these glasses can miss those of real films by about 2 eV either way. Silica's is 9.9 eV against a measured 8.9 (Afanas'ev and Stesmans, 2000).", "The quick quench leaves defects in some films, such as molecules of water, or silicon with under four anions."], "this_stack": {"electron_barrier_ev": 3.282, "hole_barrier_ev": 0.019, "r2scan_gap_at_one_k_point_ev": 0.494}, "mean_of_all_stacks": {"electron_barrier_ev": 3.209, "hole_barrier_ev": 0.093, "percent_with_a_gap": 75.0}, "partly_crystallised": false, "strongest_bragg_peak_of_the_cations": 0.234, "closest_pair_across_without_hydrogen": {"atoms": "S–O", "angstrom": 3.0}, "hydrogens_on_no_anion": 0, "oxygens_with_two_or_more_hydrogens": 0, "quench_ps": 15.6, "structure_from_learned_potential": {"lattice_angstrom": [[10.97, 0.0, 0.0], [-5.485, 9.5, 0.0], [0.0, 0.0, 26.389]], "sites_fractional": [["W", 0.1835, 0.66, 0.0531], ["S", 0.8515, 0.3262, 0.9936], ["S", 0.851, 0.3267, 0.111], ["W", 0.3511, 0.9917, 0.0531], ["S", 0.0174, 0.659, 0.9934], ["S", 0.0173, 0.6597, 0.1124], ["W", 0.1854, 0.1589, 0.0535], ["S", 0.8502, 0.8244, 0.9936], ["S", 0.8518, 0.8263, 0.1125], ["W", 0.3519, 0.4934, 0.0542], ["S", 0.0181, 0.1591, 0.9946], ["S", 0.0179, 0.1586, 0.1114], ["W", 0.5162, 0.8247, 0.0535], ["S", 0.1855, 0.4937, 0.9945], ["S", 0.183, 0.4927, 0.112], ["W", 0.5197, 0.3265, 0.0539], ["S", 0.1851, 0.9924, 0.994], ["S", 0.1835, 0.9914, 0.1117], ["W", 0.6844, 0.6596, 0.0538], ["S", 0.3538, 0.3268, 0.996], ["S", 0.3515, 0.3255, 0.1132], ["W", 0.8501, 0.9905, 0.0529], ["S", 0.5172, 0.6588, 0.9947], ["S", 0.5179, 0.6596, 0.1136], ["W", 0.6843, 0.1586, 0.0525], ["S", 0.3506, 0.8257, 0.9938], ["S", 0.35, 0.8261, 0.1127], ["W", 0.8518, 0.4942, 0.0529], ["S", 0.5176, 0.1593, 0.994], ["S", 0.5185, 0.1583, 0.1122], ["W", 0.0167, 0.8246, 0.0528], ["S", 0.6845, 0.4933, 0.9942], ["S", 0.686, 0.4937, 0.1128], ["W", 0.0181, 0.3264, 0.0528], ["S", 0.6833, 0.9909, 0.9937], ["S", 0.6839, 0.9923, 0.1117], ["O", 0.9351, 0.8784, 0.3372], ["O", 0.6781, 0.4527, 0.5938], ["Mg", 0.5459, 0.6461, 0.3979], ["Mg", 0.0971, 0.6707, 0.722], ["Mg", 0.2112, 0.7219, 0.4181], ["O", 0.7552, 0.7503, 0.5391], ["O", 0.5518, 0.6248, 0.7752], ["O", 0.6038, 0.8179, 0.4408], ["O", 0.4774, 0.4467, 0.5309], ["Mg", 0.1897, 0.6927, 0.8374], ["O", 0.3207, 0.6168, 0.4085], ["O", 0.283, 0.8826, 0.5838], ["O", 0.6134, 0.1698, 0.5601], ["Ba", 0.2312, 0.0066, 0.3139], ["Mg", 0.8108, 0.5932, 0.6468], ["O", 0.3184, 0.1431, 0.5279], ["Ba", 0.3821, 0.6323, 0.5072], ["O", 0.3615, 0.3081, 0.8214], ["O", 0.0363, 0.8194, 0.4907], ["Mg", 0.6883, 0.3277, 0.4402], ["Ba", 0.5447, 0.9878, 0.4039], ["Mg", 0.8647, 0.2255, 0.3628], ["O", 0.3939, 0.2066, 0.6321], ["Mg", 0.1127, 0.807, 0.6397], ["O", 0.8738, 0.2704, 0.7648], ["O", 0.1126, 0.6069, 0.4823], ["O", 0.7524, 0.7027, 0.4159], ["Mg", 0.2142, 0.5023, 0.6772], ["Mg", 0.7609, 0.1425, 0.601], ["Mg", 0.9804, 0.8806, 0.7488], ["Mg", 0.4049, 0.8119, 0.7248], ["O", 0.0639, 0.9489, 0.6109], ["O", 0.2116, 0.3166, 0.4629], ["O", 0.9241, 0.0069, 0.7185], ["Mg", 0.6843, 0.8318, 0.5901], ["O", 0.0668, 0.2764, 0.3738], ["Mg", 0.5482, 0.4643, 0.8174], ["Mg", 0.8263, 0.5843, 0.7582], ["O", 0.192, 0.045, 0.4074], ["Mg", 0.9025, 0.9287, 0.6518], ["O", 0.2393, 0.5758, 0.5917], ["Mg", 0.5205, 0.1506, 0.2449], ["O", 0.0649, 0.196, 0.2633], ["Mg", 0.9461, 0.6237, 0.4635], ["O", 0.8988, 0.3871, 0.8644], ["O", 0.9067, 0.3527, 0.3035], ["Mg", 0.6494, 0.8964, 0.2857], ["O", 0.7819, 0.5838, 0.2903], ["Mg", 0.952, 0.8112, 0.556], ["O", 0.014, 0.591, 0.7863], ["O", 0.4178, 0.6748, 0.6801], ["O", 0.209, 0.3318, 0.6548], ["O", 0.9785, 0.6607, 0.5906], ["Mg", 0.7672, 0.8319, 0.4737], ["O", 0.69, 0.9162, 0.848], ["Ba", 0.0659, 0.6287, 0.2961], ["O", 0.0116, 0.6877, 0.3935], ["O", 0.917, 0.9885, 0.4381], ["Mg", 0.9058, 0.5758, 0.8513], ["O", 0.8609, 0.7551, 0.8047], ["O", 0.7207, 0.4563, 0.8158], ["Mg", 0.3575, 0.7629, 0.6216], ["O", 0.2532, 0.5283, 0.2971], ["Mg", 0.6882, 0.7455, 0.8282], ["Mg", 0.6792, 0.5497, 0.5302], ["O", 0.048, 0.8155, 0.2416], ["O", 0.7149, 0.4182, 0.3755], ["Mg", 0.2625, 0.0483, 0.5924], ["O", 0.3657, 0.7824, 0.7975], ["Ba", 0.3458, 0.0821, 0.8504], ["O", 0.3475, 0.8926, 0.4772], ["Mg", 0.3546, 0.5875, 0.7937], ["O", 0.7028, 0.3073, 0.2252], ["O", 0.7808, 0.4662, 0.4934], ["Mg", 0.5089, 0.3166, 0.3734], ["O", 0.7491, 0.1808, 0.6707], ["O", 0.7417, 0.4494, 0.7026], ["Mg", 0.937, 0.0323, 0.2992], ["Mg", 0.742, 0.2872, 0.8136], ["Mg", 0.2561, 0.4213, 0.3967], ["O", 0.2005, 0.4617, 0.7501], ["Mg", 0.0928, 0.1471, 0.4206], ["Mg", 0.0448, 0.4273, 0.7967], ["O", 0.0705, 0.0489, 0.8858], ["O", 0.2977, 0.8202, 0.3492], ["Ba", 0.4668, 0.4801, 0.6343], ["Mg", 0.3769, 0.3054, 0.4809], ["O", 0.5724, 0.5893, 0.8759], ["Ba", 0.1013, 0.2193, 0.579], ["O", 0.0751, 0.7477, 0.8761], ["O", 0.7194, 0.7373, 0.6518], ["O", 0.7731, 0.2157, 0.4259], ["O", 0.335, 0.0783, 0.2214], ["Mg", 0.8673, 0.3657, 0.7003], ["O", 0.9192, 0.3302, 0.5719], ["Mg", 0.863, 0.7759, 0.2673], ["Mg", 0.5004, 0.2707, 0.5689], ["Mg", 0.7813, 0.8879, 0.3806], ["Ba", 0.1819, 0.2198, 0.7404], ["O", 0.5216, 0.846, 0.5739], ["Ba", 0.4596, 0.4788, 0.2773], ["O", 0.7745, 0.0336, 0.3365], ["Ba", 0.9883, 0.3407, 0.4768], ["Ba", 0.8566, 0.1708, 0.2157], ["O", 0.2629, 0.8143, 0.6843], ["Mg", 0.0899, 0.3481, 0.3036], ["O", 0.6098, 0.9211, 0.736], ["O", 0.2056, 0.5236, 0.8481], ["Mg", 0.0084, 0.8694, 0.4153], ["Ba", 0.5342, 0.1765, 0.7007], ["O", 0.8423, 0.0205, 0.6007], ["O", 0.5624, 0.1199, 0.8073], ["O", 0.5631, 0.9904, 0.2464], ["Mg", 0.1755, 0.7761, 0.5238], ["Mg", 0.7317, 0.3823, 0.3015], ["Mg", 0.3637, 0.6887, 0.3387], ["O", 0.4362, 0.4447, 0.3746], ["Mg", 0.6081, 0.7463, 0.7119], ["O", 0.4802, 0.2261, 0.4399], ["Mg", 0.561, 0.9448, 0.8061], ["O", 0.9658, 0.7394, 0.6989], ["Mg", 0.3056, 0.0446, 0.4635], ["Mg", 0.798, 0.0874, 0.7248], ["O", 0.8006, 0.9065, 0.2463], ["O", 0.1509, 0.9832, 0.7879], ["Mg", 0.7714, 0.3695, 0.557], ["Mg", 0.0446, 0.52, 0.5999], ["Ba", 0.2258, 0.3415, 0.8898], ["O", 0.0406, 0.5159, 0.6737], ["Mg", 0.8144, 0.6197, 0.365], ["O", 0.5597, 0.7367, 0.33], ["O", 0.5089, 0.2406, 0.3068], ["Mg", 0.4679, 0.9751, 0.5433], ["Mg", 0.0288, 0.8796, 0.8462], ["H", 0.7136, 0.3729, 0.1991], ["H", 0.0963, 0.8756, 0.2134], ["H", 0.5058, 0.9313, 0.2191], ["H", 0.3005, 0.0641, 0.1875], ["H", 0.5962, 0.5852, 0.9105], ["H", 0.9089, 0.3612, 0.8981], ["H", 0.7414, 0.9712, 0.8766], ["H", 0.0344, 0.0263, 0.9197]]}, "structure_after_r2scan": {"lattice_angstrom": [[10.97, 0.0, 0.0], [-5.485, 9.5, 0.0], [0.0, 0.0, 26.389]], "sites_fractional": [["W", 0.1922, 0.6634, 0.0515], ["S", 0.8605, 0.3305, 0.9926], ["S", 0.8601, 0.3319, 0.1104], ["W", 0.3597, 0.9965, 0.0516], ["S", 0.0268, 0.6632, 0.9913], ["S", 0.027, 0.6646, 0.1115], ["W", 0.1932, 0.1625, 0.0519], ["S", 0.8588, 0.8291, 0.9917], ["S", 0.8604, 0.83, 0.1111], ["W", 0.3604, 0.4975, 0.0523], ["S", 0.027, 0.1647, 0.9929], ["S", 0.0264, 0.1625, 0.1113], ["W", 0.5259, 0.8296, 0.0517], ["S", 0.1937, 0.4968, 0.9924], ["S", 0.1933, 0.4977, 0.1116], ["W", 0.5275, 0.3295, 0.0522], ["S", 0.1937, 0.9966, 0.9917], ["S", 0.1918, 0.9947, 0.1106], ["W", 0.6928, 0.6639, 0.0518], ["S", 0.3615, 0.3303, 0.9934], ["S", 0.3602, 0.3294, 0.1117], ["W", 0.8596, 0.996, 0.0516], ["S", 0.5258, 0.6635, 0.9923], ["S", 0.5269, 0.664, 0.1117], ["W", 0.6927, 0.1627, 0.0515], ["S", 0.3594, 0.8297, 0.9919], ["S", 0.359, 0.83, 0.1112], ["W", 0.8615, 0.499, 0.0516], ["S", 0.5268, 0.1635, 0.9921], ["S", 0.5263, 0.1618, 0.1113], ["W", 0.0261, 0.8289, 0.0509], ["S", 0.6935, 0.4969, 0.9925], ["S", 0.694, 0.4978, 0.1113], ["W", 0.0274, 0.3308, 0.0521], ["S", 0.6927, 0.9961, 0.992], ["S", 0.6927, 0.9956, 0.1109], ["O", 0.9397, 0.8921, 0.3344], ["O", 0.6591, 0.4497, 0.5915], ["Mg", 0.546, 0.6547, 0.3979], ["Mg", 0.0961, 0.6726, 0.724], ["Mg", 0.2047, 0.7225, 0.413], ["O", 0.7566, 0.7558, 0.5392], ["O", 0.547, 0.6111, 0.7783], ["O", 0.6049, 0.8282, 0.4396], ["O", 0.4787, 0.4882, 0.5207], ["Mg", 0.1869, 0.6798, 0.8395], ["O", 0.3179, 0.6223, 0.4044], ["O", 0.2732, 0.8795, 0.5841], ["O", 0.6137, 0.1687, 0.5626], ["Ba", 0.2282, 0.0073, 0.3179], ["Mg", 0.793, 0.5865, 0.6475], ["O", 0.325, 0.1602, 0.5336], ["Ba", 0.379, 0.6494, 0.5033], ["O", 0.3691, 0.2768, 0.816], ["O", 0.0322, 0.8198, 0.4921], ["Mg", 0.6889, 0.3375, 0.4393], ["Ba", 0.545, 0.9966, 0.4051], ["Mg", 0.8689, 0.2357, 0.3614], ["O", 0.3861, 0.1943, 0.6408], ["Mg", 0.1029, 0.8006, 0.6413], ["O", 0.8664, 0.2616, 0.7673], ["O", 0.1139, 0.6153, 0.4777], ["O", 0.7551, 0.7127, 0.4142], ["Mg", 0.2046, 0.4804, 0.6869], ["Mg", 0.7579, 0.1438, 0.6036], ["Mg", 0.9707, 0.8702, 0.753], ["Mg", 0.4036, 0.8123, 0.7257], ["O", 0.0557, 0.9431, 0.613], ["O", 0.208, 0.3179, 0.4622], ["O", 0.9263, 0.003, 0.7213], ["Mg", 0.6816, 0.832, 0.5905], ["O", 0.0716, 0.2822, 0.3698], ["Mg", 0.5467, 0.4437, 0.8138], ["Mg", 0.8259, 0.575, 0.7578], ["O", 0.1926, 0.0474, 0.4099], ["Mg", 0.8947, 0.9232, 0.6543], ["O", 0.236, 0.5758, 0.5881], ["Mg", 0.5116, 0.1595, 0.2446], ["O", 0.0611, 0.2049, 0.2575], ["Mg", 0.9457, 0.6285, 0.4619], ["O", 0.898, 0.3832, 0.8677], ["O", 0.9051, 0.358, 0.3002], ["Mg", 0.6482, 0.9053, 0.2846], ["O", 0.7807, 0.5924, 0.2876], ["Mg", 0.9471, 0.8031, 0.5579], ["O", 0.0199, 0.5843, 0.7882], ["O", 0.4007, 0.6582, 0.6862], ["O", 0.1977, 0.3239, 0.6514], ["O", 0.9631, 0.6475, 0.5953], ["Mg", 0.7657, 0.8375, 0.4735], ["O", 0.6806, 0.8888, 0.8553], ["Ba", 0.0661, 0.6349, 0.2923], ["O", 0.0102, 0.6956, 0.3913], ["O", 0.9168, 0.995, 0.4377], ["Mg", 0.9038, 0.568, 0.8504], ["O", 0.8568, 0.7371, 0.8102], ["O", 0.7213, 0.442, 0.8147], ["Mg", 0.345, 0.7557, 0.6232], ["O", 0.2553, 0.5428, 0.2888], ["Mg", 0.68, 0.7202, 0.8331], ["Mg", 0.6737, 0.5538, 0.5275], ["O", 0.0491, 0.8225, 0.2383], ["O", 0.711, 0.4253, 0.3737], ["Mg", 0.255, 0.0465, 0.5959], ["O", 0.3621, 0.7714, 0.7986], ["Ba", 0.3444, 0.0544, 0.8507], ["O", 0.3548, 0.9071, 0.4797], ["Mg", 0.3502, 0.577, 0.7923], ["O", 0.6927, 0.3168, 0.223], ["O", 0.7824, 0.4729, 0.4934], ["Mg", 0.5045, 0.325, 0.3735], ["O", 0.7433, 0.1753, 0.6737], ["O", 0.7399, 0.4427, 0.7023], ["Mg", 0.9386, 0.0438, 0.2967], ["Mg", 0.7417, 0.2733, 0.8186], ["Mg", 0.2567, 0.4261, 0.3973], ["O", 0.1972, 0.4191, 0.7569], ["Mg", 0.0929, 0.152, 0.4193], ["Mg", 0.0425, 0.4124, 0.7973], ["O", 0.0512, 0.0332, 0.8872], ["O", 0.2972, 0.8265, 0.3466], ["Ba", 0.4414, 0.4907, 0.6201], ["Mg", 0.3788, 0.3191, 0.4839], ["O", 0.5608, 0.5528, 0.8779], ["Ba", 0.0845, 0.2072, 0.5762], ["O", 0.0737, 0.7353, 0.8808], ["O", 0.71, 0.731, 0.6527], ["O", 0.7778, 0.2284, 0.4246], ["O", 0.3279, 0.0547, 0.2157], ["Mg", 0.8653, 0.3597, 0.7023], ["O", 0.9142, 0.331, 0.5741], ["Mg", 0.868, 0.7879, 0.2651], ["Mg", 0.5011, 0.2565, 0.5798], ["Mg", 0.7844, 0.8983, 0.3793], ["Ba", 0.2031, 0.1955, 0.7302], ["O", 0.5153, 0.8429, 0.5784], ["Ba", 0.4785, 0.5025, 0.278], ["O", 0.7774, 0.0443, 0.334], ["Ba", 0.9895, 0.3497, 0.4786], ["Ba", 0.8482, 0.1822, 0.2181], ["O", 0.2595, 0.8144, 0.6853], ["Mg", 0.0983, 0.359, 0.3], ["O", 0.6093, 0.9101, 0.7381], ["O", 0.205, 0.5128, 0.8507], ["Mg", 0.0066, 0.8742, 0.4177], ["Ba", 0.5369, 0.1805, 0.709], ["O", 0.8368, 0.0189, 0.6036], ["O", 0.5658, 0.1014, 0.8147], ["O", 0.5592, 0.0031, 0.2473], ["Mg", 0.1784, 0.7821, 0.5209], ["Mg", 0.7284, 0.3891, 0.3009], ["Mg", 0.3632, 0.6941, 0.3353], ["O", 0.436, 0.4555, 0.372], ["Mg", 0.5975, 0.7305, 0.7136], ["O", 0.4804, 0.2393, 0.4411], ["Mg", 0.5629, 0.9261, 0.809], ["O", 0.9576, 0.7314, 0.7026], ["Mg", 0.3123, 0.0596, 0.4668], ["Mg", 0.7969, 0.0808, 0.7261], ["O", 0.798, 0.9141, 0.2436], ["O", 0.1447, 0.961, 0.7911], ["Mg", 0.7709, 0.3782, 0.5581], ["Mg", 0.0439, 0.5151, 0.6047], ["Ba", 0.2314, 0.3198, 0.879], ["O", 0.0452, 0.5099, 0.6793], ["Mg", 0.8143, 0.6278, 0.3631], ["O", 0.5611, 0.7451, 0.3287], ["O", 0.4997, 0.252, 0.3049], ["Mg", 0.4659, 0.9743, 0.547], ["Mg", 0.0253, 0.8662, 0.85], ["H", 0.7116, 0.3997, 0.2045], ["H", 0.1253, 0.8906, 0.2176], ["H", 0.4834, 0.9398, 0.2253], ["H", 0.2795, 0.0978, 0.2004], ["H", 0.601, 0.5353, 0.9074], ["H", 0.944, 0.3744, 0.8971], ["H", 0.77, 0.9677, 0.8645], ["H", 0.9957, 0.0121, 0.9175]]}, "definitions": "The barrier for holes is the channel's valence edge less the insulator's, and that for electrons is the insulator's conduction edge less the channel's. By our own rule, the glass's valence edge passes over one filled level for every 20 anions, which in oxides usually puts it 0.2 to 0.7 eV under the highest, and with nitrogen can put it further. Its conduction edge passes over up to as many empty levels that are spread over fewer than ten atoms.", "run_times": ["r²SCAN and HSE06 on the channel in our DFT code, 2 runs (3 to 12 atoms): 22 to 28 s each on 16 vCPUs (AMD EPYC, Intel Xeon).", "melt, quench and vibrations of the glass with PET-MAD, 6 runs (120 atoms): 1,067 to 2,972 s each on 4 vCPUs (AMD EPYC, Intel Xeon).", "r²SCAN relaxation of the glass in our DFT code, 6 runs (120 atoms): 136 to 436 s each on 16 vCPUs (AMD EPYC, Intel Xeon).", "levels of the glass in our DFT code, once with HSE06 and twice with dielectric-dependent PBE0, 6 runs (120 atoms): 425 to 1,077 s each on 16 vCPUs (AMD EPYC, Intel Xeon).", "melt and quench of the film with PET-MAD, 16 runs (142 atoms): 2,231 to 6,253 s each on 4 vCPUs (AMD EPYC).", "relaxation of the sheet on the film with PET-MAD and D3, 16 runs (178 atoms): 315 to 728 s each on 4 vCPUs (AMD EPYC).", "r²SCAN+rVV10 relaxation of the stack in our DFT code, 16 runs (178 atoms): 97 to 326 s each on 16 vCPUs (AMD EPYC, Intel Xeon)."]}